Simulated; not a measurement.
{"formula": "Tl2ReCl2F4", "space_group": "C2/m", "property": "effective masses", "method": {"name": "r²SCAN+rVV10 without spin–orbit coupling or phonons, as the bare bands' conductivity masses, averaged over each edge's carriers at 300 K", "program": "The DFT code and BoltzTraP2 26.3.1"}, "notes": ["A carrier's mass is the harmonic mean over directions.", "The distance to the next band is the least at one k-point, among the states within 0.1 eV of the edge.", "Spin–orbit coupling on its heavy atoms can change the masses markedly.", "The moments are held in their order, which a real crystal may have lost at 300 K. Another order, even of nearly the same energy, can halve or double a heavy mass.", "Values are capped at 50 mₑ. A heavier mass is only rough, and the interpolation's noise can make it far too light.", "The remaining notes are on the crystal's structure and ground state.", "Without a U, the gap in r²SCAN+rVV10 of a compound with moments on an open d shell can be several times too narrow.", "With spin–orbit coupling a gap in r²SCAN+rVV10 is usually too narrow, so it needn't be nearer the real one than the gap without.", "The magnetic orders were compared without spin–orbit coupling, which is strong on Re, and can change which is lowest.", "r²SCAN+rVV10 can choose the wrong magnetic order, or give one to a crystal that really has none."], "caution": "Some of these results are doubtful; see the notes after them.", "values": {"electron_mass_mₑ": 8.3, "electron_masses_by_direction_mₑ": {"at 16° from a": 4.4, "at 16° from the normal to the ab plane": 13, "along b": 17}, "electron_density_of_states_mass_mₑ": 6.4, "effective_density_of_conduction_states_at_300_K_per_cm3": 4.1e+20, "distance_to_the_next_conduction_band_of_its_spin_eV": 0.0, "hole_mass_mₑ": 24, "hole_masses_by_direction_mₑ": {"along b": 8.3, "at 24° from [101]": "over 50", "at 18° from [10−1]": "over 50"}, "hole_density_of_states_mass_mₑ": 19, "effective_density_of_valence_states_at_300_K_per_cm3": 2e+21, "distance_to_the_next_valence_band_of_its_spin_eV": 0.23}, "structure": {"cell": {"a": 11.283, "b": 6.277, "c": 4.996, "beta": 93.34}, "sites": [["Tl", "4i", 0.3627, 0, 0.3008], ["Re", "2a", 0, 0, 0], ["Cl", "4i", 0.181, 0, 0.7862], ["F", "8j", 0.0627, 0.2317, 0.2302]], "relaxed_in": "r²SCAN+rVV10", "starting_structure": "a calculated one from the Alexandria database"}, "ground_state": {"method": "r²SCAN+rVV10", "program": "dft", "energy_above_hull_meV_per_atom": 32, "magnetic_order": "antiferromagnetic"}, "notes_on_the_results": {"notes": ["Holes: 8.30 mₑ along b, 600 at 24° from [101] and 2100 at 18° from [10−1], with a harmonic mean of 24.5. Their density-of-states mass, with all bands and valleys, is 18.8 mₑ. At the edge's own wavevector, the next band of its spin lies 0.24 eV lower. Among the states within 0.1 eV of the edge, that vertical distance falls to about 0.23 eV.", "The gap of these bands, 1.94 eV, is well under HSE06's, 3.34, so their edges may be other states than the real ones, or have other shapes.", "The magnetic cell is twice as large as the crystal's primitive cell. That folds the bands, so the next band can be the same one, brought from another wavevector.", "The remaining notes are on the crystal's structure and ground state.", "The crystal's strongest bonds, judged by their lengths, formed layers before its relaxation, and now form a three-dimensional network."], "on_the_method": {"known_error": "We have no test on magnets or on bands as narrow as its electrons' and holes', whose masses depend strongly on the functional, and whose real carriers often hop as small polarons."}}, "run_times": {"this_property": ["r²SCAN+rVV10 single point with band energies, 4 runs (18 atoms, 120 k-points, spin-polarised): from 26 s (bands at 55 k-points) to 1.8 min (bands at 320 k-points) on 16 vCPUs (Intel Xeon), summing to 4.6 min.", "BoltzTraP2, band interpolation and Boltzmann transport (18 atoms, 12 bands, 307 irreducible k-points): 6 s on 4 vCPUs (AMD EPYC).", "Together these used 73 vCPU-minutes."]}}